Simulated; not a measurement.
{"property": "binding energies and charge levels of a defect pair", "host": "zircon, ZrSiO₄", "formula": "ZrSiO4", "space_group": "I4_1/amd", "defect": "P on a site of Si next to a vacancy of Si", "symbol": "P_Si–v_Si", "method": "The defects' values and the gaps are calculated by DFT, and not measured. The main ones are the hybrid HSE06's, with PBE0's and r²SCAN's beside them where those were obtained. The program is the DFT code (and for some runs version 0.2.0), a plane-wave PAW code, at 420 eV, with one mean-value k-point in each supercell. In every functional the cell is held at r²SCAN's lattice, and the host's sites and the distances between them are r²SCAN's. At each charge r²SCAN relaxed many starts in the small cell (sites, bonds made or broken, spins and random moves), and the best of those in the main cell. HSE06 then relaxed the best few at the charges that might be stable, with further starts where a carrier might settle on one atom. PBE0, whose gap is wider, relaxed HSE06's lowest states again. Charged cells have Kumagai and Oba's correction (Phys. Rev. B 89, 195205), by our own code, with the static permittivity. Band edges are the perfect crystal's in the same functional, a hybrid's from a coarse mesh plus r²SCAN's change to a fine one, and they aren't shifted to the measured gap. As a check of the size, r²SCAN's lowest structures were relaxed again in the large cell. There is no spin–orbit coupling, dispersion term or vibrational energy. Each run's spin is collinear and fixed. Open shells with no net spin were tried only on dangling bonds in a covalent crystal, or where some moments had turned over by themselves. Holes on separate anions were mostly tried only with parallel spins, so their net spin is undecided.", "known_error": "Against 60 measured levels of pairs, most of them in Si and none a deep one in an oxide, this method's HSE06 missed by 0.09 eV on average and by at most 0.42, so close levels or spins may be in the wrong order, and 14 of the 60 came out metastable or at or beyond a band's edge. Against 18 measured binding energies HSE06 missed by 0.21 eV on average and by at most 0.74, nearly always binding too strongly. Other functionals' values weren't checked against measurements. Levels in wide-gap oxides and nitrides are probably less sure, since they move with the share of exact exchange. The large cell moved about 95% of r²SCAN's levels and bindings by 0.09 eV or less, though it tends to move a layered host's further. Searching 61 defects again, with three times the random moves, found a lower state in HSE06 for 5 of them, by 0.2 to 0.5 eV, and at 7 of 183 stable charges.", "definitions": "The two parts are nearest neighbours of their kinds of site, and an interstitial lies beside its partner or on an atom beside it. A binding energy is the separate parts' energy less the pair's, so it's positive where they attract. At a fixed charge the parts share it in the cheapest way that their counted states allow, which may leave a hole (h⁺) or an electron (e⁻) to the crystal. At a given Fermi level each has its own stable charge, and electrons come and go at that level. A neutral defect is the lowest of its neutral state and its charged ones with their carriers given to the crystal, at the band's edge or self-trapped. Each charge has the lowest sites, shape and spin that were found for it, so a level may join states on unlike sites. Levels are thermodynamic. Stable charges, structures and unlabelled values are HSE06's. A level at or just beyond an edge is of a localised state, and may lie inside the real gap, above all where HSE06's is too narrow. Another functional's values are for the same charges, from its own valence band, and may lie outside its own gap. They're left out where no such state was obtained in it, or its lowest isn't counted. A state isn't counted if a carrier has over 30% of its weight spread on the far half of the atoms, so shallow, hydrogen-like levels are missing, and such a donor or acceptor shows as charged across the gap. Nor is one in which the host breaks down at an extreme charge, by joining its anions with more holes than the parts bring or by further atoms leaving their sites, though most that have a milder charge's shape do count, as do most pairs with v_O at +2. Such states weren't searched in full. A state's energy is its cell's less the perfect cell's, with its electrons exchanged at the valence band's top and no reservoir for its atoms. Its nearest atoms are in Å from its middle. An atom's moment is the spin in its share of the cell, which can be a neighbour's dangling bond's. A small v is a vacancy.", "notes_with_values_in_HSE06_unless_they_name_another_method": ["Some of these results are doubtful; see the notes after them."], "band_gap_eV": {"HSE06": 6.45, "PBE0": 7.23, "r2SCAN": 5.24}, "binding_energies": {"at_fixed_charge": [{"reaction": "P_Si(+1) + v_Si(0) + 2 h⁺ → P_Si–v_Si(+3)", "doubt": "Undecided, since in HSE06 it would move by -2.3 eV with the rearranged states that aren't counted.", "binding_eV": {"HSE06": 1.77}}, {"reaction": "P_Si(+1) + v_Si(0) + h⁺ → P_Si–v_Si(+2)", "doubt": "Undecided, since in HSE06 it would move by -1.2 eV with the rearranged states that aren't counted.", "binding_eV": {"HSE06": 1.06}}, {"reaction": "P_Si(+1) + v_Si(0) → P_Si–v_Si(+1)", "binding_eV": {"HSE06": -0.28, "PBE0": -0.27}}, {"reaction": "P_Si(+1) + v_Si(-1) → P_Si–v_Si(0)", "binding_eV": {"HSE06": 0.09, "PBE0": 0.09, "r2SCAN": 0.05, "r2SCAN_in_the_large_cell": 0.02}}, {"reaction": "P_Si(+1) + v_Si(-4) → P_Si–v_Si(-3)", "binding_eV": {"HSE06": 1.07, "PBE0": 1.07, "r2SCAN": 1.06, "r2SCAN_in_the_large_cell": 1.03}}], "by_fermi_level_in_HSE06": [{"fermi_level": "the valence band's top", "reaction": "P_Si(+1) + v_Si(0) → P_Si–v_Si(+3) + 2 e⁻", "doubt": "Undecided, since in HSE06 it would move by -2.3 eV with the rearranged states that aren't counted.", "binding_eV": {"HSE06": 1.77}}, {"fermi_level": "mid-gap", "reaction": "P_Si(+1) + v_Si(-4) → P_Si–v_Si(-3)", "binding_eV": {"HSE06": 1.07}}, {"fermi_level": "the host's own trapped electron's", "reaction": "P_Si(-3) + v_Si(-4) → P_Si–v_Si(-3) + 4 e⁻", "binding_eV": {"HSE06": -0.73}}], "between_neutral_defects_in_HSE06": {"binding_eV": {"HSE06": 3.78}, "with_their_carriers_in_the_crystal": []}}, "stable_charges_in_HSE06": [3, 2, 1, 0, -3], "charge_transition_levels": [{"transition": "(+3/+2)", "above_valence_band_eV": {"HSE06": 0.7, "PBE0": 1.09}, "below_conduction_band_in_HSE06_eV": 5.75}, {"transition": "(+2/+1)", "above_valence_band_eV": {"HSE06": 1.34, "PBE0": 1.74}, "below_conduction_band_in_HSE06_eV": 5.11}, {"transition": "(+1/0)", "above_valence_band_eV": {"HSE06": 1.9, "PBE0": 2.3}, "below_conduction_band_in_HSE06_eV": 4.55}, {"transition": "(0/-3)", "above_valence_band_eV": {"HSE06": 2.6, "PBE0": 2.99, "r2SCAN": 1.72, "r2SCAN_in_the_large_cell": 1.72}, "below_conduction_band_in_HSE06_eV": 3.85}], "levels_of_metastable_charges_between": [{"transition": "(0/-1)", "above_valence_band_eV": {"HSE06": 2.77, "r2SCAN": 1.86}, "below_conduction_band_in_HSE06_eV": 3.68}, {"transition": "(-1/-2)", "above_valence_band_eV": {"HSE06": 2.55, "r2SCAN": 1.59}, "below_conduction_band_in_HSE06_eV": 3.9}, {"transition": "(-2/-3)", "above_valence_band_eV": {"HSE06": 2.49, "r2SCAN": 1.71}, "below_conduction_band_in_HSE06_eV": 3.96}], "parts_alone": {"P_Si": {"stable_charges_in_HSE06": [1, -1, -3], "charge_transition_levels": [{"transition": "(+1/-1)", "above_valence_band_eV": {"HSE06": 5.6, "PBE0": 6.0, "r2SCAN": 4.79, "r2SCAN_in_the_large_cell": 4.79}, "below_conduction_band_in_HSE06_eV": 0.85}, {"transition": "(-1/-3)", "above_valence_band_eV": {"HSE06": 6.22, "PBE0": 6.62, "r2SCAN": 5.37, "r2SCAN_in_the_large_cell": 5.39}, "below_conduction_band_in_HSE06_eV": 0.23}], "levels_of_metastable_charges_between": [{"transition": "(+1/0)", "above_valence_band_eV": {"HSE06": 5.96, "PBE0": 6.35, "r2SCAN": 5.07, "r2SCAN_in_the_large_cell": 5.07}, "below_conduction_band_in_HSE06_eV": 0.5}, {"transition": "(0/-1)", "above_valence_band_eV": {"HSE06": 5.25, "PBE0": 5.65, "r2SCAN": 4.52, "r2SCAN_in_the_large_cell": 4.51}, "below_conduction_band_in_HSE06_eV": 1.2}, {"transition": "(-2/-3)", "above_valence_band_eV": {"HSE06": 5.42, "r2SCAN": 4.68}, "below_conduction_band_in_HSE06_eV": 1.04}]}, "v_Si": {"stable_charges_in_HSE06": [0, -1, -4], "charge_transition_levels": [{"transition": "(0/-1)", "above_valence_band_eV": {"HSE06": 2.27, "PBE0": 2.66, "r2SCAN": 1.46, "r2SCAN_in_the_large_cell": 1.46}, "below_conduction_band_in_HSE06_eV": 4.18}, {"transition": "(-1/-4)", "above_valence_band_eV": {"HSE06": 2.93, "PBE0": 3.32, "r2SCAN": 2.06, "r2SCAN_in_the_large_cell": 2.06}, "below_conduction_band_in_HSE06_eV": 3.52}], "levels_of_metastable_charges_between": [{"transition": "(-1/-2)", "above_valence_band_eV": {"HSE06": 3.27, "PBE0": 3.66, "r2SCAN": 2.39, "r2SCAN_in_the_large_cell": 2.41}, "below_conduction_band_in_HSE06_eV": 3.19}, {"transition": "(-2/-3)", "above_valence_band_eV": {"HSE06": 2.75, "PBE0": 3.13, "r2SCAN": 1.81, "r2SCAN_in_the_large_cell": 1.8}, "below_conduction_band_in_HSE06_eV": 3.71}, {"transition": "(-3/-4)", "above_valence_band_eV": {"HSE06": 2.77, "PBE0": 3.17, "r2SCAN": 1.98, "r2SCAN_in_the_large_cell": 1.98}, "below_conduction_band_in_HSE06_eV": 3.68}]}}, "states": [{"method": "HSE06", "charge": 3, "stable_for_fermi_levels_eV": [0.0, 0.7], "net_spin_μB": 4, "structure": "One P lies on a 4-fold site of Si, with 4 O at 1.53 to 1.55 Å. Of the host's other atoms, these have drawn together: O–O from 1.62 to 1.20 Å. Of the host's other atoms, these have drawn apart: O–O from 1.62 to 2.42 Å and O–O from 1.62 to 2.46 Å. Its largest moments, in μB, are 0.97 on O, 0.96 on O, 0.95 on O and 0.87 on O.", "energy_eV": {"HSE06": 526.312}, "of_which_Kumagai_Oba_correction_eV": 0.81, "nearest_atoms": ["P 0.00 0.00 0.00", "O -1.18 0.07 0.97", "O 0.04 1.16 -1.01", "O 1.17 -0.01 1.01", "O 0.00 -1.24 -0.93", "O -0.23 -1.93 2.71", "O -0.32 -3.35 0.75", "O 0.86 -3.37 0.91", "O 0.01 -4.56 2.87"]}, {"method": "HSE06", "charge": 2, "stable_for_fermi_levels_eV": [0.7, 1.34], "net_spin_μB": 3, "structure": "One P lies on a 4-fold site of Si, with 4 O at 1.54 Å. A 4-fold site of Si is empty, 3.62 Å from the P. Of the host's other atoms, these have drawn together: O–O from 2.44 to 1.30 Å. Its largest moments, in μB, are 0.88 on O, 0.87 on O, 0.55 on O and 0.49 on O.", "energy_eV": {"HSE06": 527.016}, "of_which_Kumagai_Oba_correction_eV": 0.264, "nearest_atoms": ["P 0.00 1.65 -0.75", "O 0.51 -1.67 -0.16", "O -0.78 -1.67 -0.30", "O 0.00 2.83 -1.73", "O -1.17 1.64 0.24", "O 0.01 0.47 -1.74", "O 1.17 1.65 0.25", "O 0.01 -0.32 2.08", "O 0.00 -2.97 2.09"], "next_state_found": {"method": "HSE06", "higher_by_eV": {"HSE06": 0.03}, "net_spin_μB": 3, "structure": "One P lies on a 4-fold site of Si, with 4 O at 1.54 Å. A 4-fold site of Si is empty, 3.61 Å from the P. Of the host's other atoms, these have drawn together: O–O from 2.44 to 1.29 Å. Of the host's other atoms, these have drawn apart: O–Zr from 2.14 to 2.86 Å. Its largest moments, in μB, are 0.94 on O, 0.86 on O, 0.51 on O and 0.51 on O."}}, {"method": "HSE06", "charge": 1, "stable_for_fermi_levels_eV": [1.34, 1.9], "net_spin_μB": 2, "structure": "One P lies on a 4-fold site of Si, with 4 O at 1.53 to 1.55 Å. A 4-fold site of Si is empty, 3.61 Å from the P. Of the host's other atoms, these have drawn together: O–O from 2.44 to 1.29 Å. Of the host's other atoms, these have drawn apart: O–Zr from 2.14 to 2.84 Å. Its largest moments, in μB, are 0.87 on O, 0.51 on O and 0.50 on O.", "energy_eV": {"HSE06": 528.354}, "of_which_Kumagai_Oba_correction_eV": 0.011, "nearest_atoms": ["P 0.00 1.64 -0.75", "O 0.62 -1.71 -0.26", "O -0.67 -1.70 -0.28", "O -1.19 1.64 0.21", "O 1.18 1.64 0.22", "O 0.00 2.82 -1.74", "O 0.00 0.47 -1.76", "O -0.01 -0.33 2.02", "O 0.00 -2.97 2.06", "Zr 0.00 -1.51 3.64"], "next_state_found": {"method": "HSE06", "higher_by_eV": {"HSE06": 0.08}, "net_spin_μB": 0, "structure": "One O lies between the sites, with 2 O at 1.41 to 1.43 Å. One P lies on a 4-fold site of Si, with 4 O at 1.53 to 1.55 Å. A 4-fold site of Si is empty, 1.42 Å from the O and 3.58 Å from the P. A 3-fold site of O is empty, 2.74 Å from the O and 3.51 Å from the P. The two empty sites are 1.62 Å apart. Those two atoms are 4.58 Å apart."}}, {"method": "HSE06", "charge": 0, "stable_for_fermi_levels_eV": [1.9, 2.6], "net_spin_μB": 1, "structure": "One P lies on a 4-fold site of Si, with 4 O at 1.53 to 1.55 Å. A 4-fold site of Si is empty, 3.62 Å from the P. Of the host's other atoms, these have drawn together: O–O from 2.44 to 1.29 Å. Of the host's other atoms, these have drawn apart: O–Zr from 2.14 to 2.86 Å. Its largest moments, in μB, are 0.50 on O and 0.50 on O.", "energy_eV": {"HSE06": 530.257}, "of_which_Kumagai_Oba_correction_eV": 0, "nearest_atoms": ["P 0.00 1.65 -0.75", "O -0.64 -1.66 -0.30", "O 0.65 -1.66 -0.31", "O -1.19 1.65 0.20", "O 1.19 1.65 0.21", "O 0.00 2.83 -1.74", "O 0.00 0.49 -1.78", "O 0.01 -2.96 1.96", "O -0.01 -0.31 1.96", "Zr 0.00 -1.66 3.49"], "next_state_found": {"method": "HSE06", "higher_by_eV": {"HSE06": 0.13}, "net_spin_μB": 1, "structure": "One P lies on a 4-fold site of Si, with 4 O at 1.53 to 1.55 Å. One O lies 0.76 Å from a 3-fold site of O, with 1 O at 1.30 Å and 2 Zr at 2.21 to 2.83 Å. A 4-fold site of Si is empty, 3.60 Å from the P and 1.65 Å from the O. A 3-fold site of O is empty, 3.52 Å from the P and 2.29 Å from the O. The two empty sites are 1.62 Å apart. Those two atoms are 5.16 Å apart. Its largest moments, in μB, are 0.53 on O and 0.44 on O."}}, {"method": "HSE06", "charge": -1, "stable_for_fermi_levels_eV": null, "net_spin_μB": 0, "structure": "One P lies on a 4-fold site of Si, with 4 O at 1.52 to 1.54 Å. One O lies 0.75 Å from a 3-fold site of O, with 1 O at 1.42 Å and 2 Zr at 2.09 to 2.13 Å. A 4-fold site of Si is empty, 5.59 Å from the P and 1.91 Å from the O. A 3-fold site of O is empty, 6.60 Å from the P and 3.26 Å from the O. The two empty sites are 1.62 Å apart. Those two atoms are 3.94 Å apart.", "energy_eV": {"HSE06": 533.026}, "of_which_Kumagai_Oba_correction_eV": 0.233}, {"method": "HSE06", "charge": -2, "stable_for_fermi_levels_eV": null, "net_spin_μB": 1, "structure": "One P lies on a 4-fold site of Si, with 4 O at 1.53 to 1.54 Å. A 4-fold site of Si is empty, 3.63 Å from the P. Its largest moments, in μB, are 0.87 on O.", "energy_eV": {"HSE06": 535.573}, "of_which_Kumagai_Oba_correction_eV": 0.7}, {"method": "HSE06", "charge": -3, "stable_for_fermi_levels_eV": [2.6, 6.45], "net_spin_μB": 0, "structure": "One P lies on a 4-fold site of Si, with 4 O at 1.53 to 1.54 Å. A 4-fold site of Si is empty, 3.64 Å from the P.", "energy_eV": {"HSE06": 538.061}, "of_which_Kumagai_Oba_correction_eV": 1.334, "nearest_atoms": ["P 0.00 1.67 -0.74", "O -1.19 1.68 0.22", "O 1.19 1.68 0.22", "O 0.00 0.51 -1.75", "O 0.00 2.85 -1.74", "O 1.33 -1.67 -0.43", "O -1.32 -1.67 -0.43", "O 0.00 -2.99 1.93", "O 0.00 -0.32 1.93", "Zr 0.00 -1.72 -1.90", "Zr 0.00 -1.68 3.41"], "next_state_found": {"method": "HSE06", "higher_by_eV": {"HSE06": 0.25}, "net_spin_μB": 0, "structure": "One P lies on a 4-fold site of Si, with 4 O at 1.53 to 1.54 Å. One Si lies between the sites, with 6 O at 1.79 to 1.81 Å. A 4-fold site of Si is empty, 3.64 Å from the P and 1.82 Å from the Si. A 4-fold site of Si is empty, 5.56 Å from the P and 1.82 Å from the Si. The two empty sites are 3.63 Å apart. Those two atoms are 4.33 Å apart."}}], "search": {"charges_tried": [-7, -6, -5, -4, -3, -2, -1, 0, 1, 2, 3], "r2SCAN_relaxations_in_the_small_cell": 537, "r2SCAN_relaxations_in_the_main_cell": 78, "HSE06_relaxations": 62}, "host_crystal": {"lattice": "relaxed in r²SCAN", "primitive_cell_Å": ["3.3118 3.3118 2.9941", "-3.3118 -3.3118 2.9941", "3.3118 -3.3118 -2.9941"], "atoms_Å": ["Zr 0.0000 -1.6559 0.7485", "Zr 3.3118 -1.6559 2.2456", "Si 3.3118 -1.6559 -0.7485", "Si 0.0000 -1.6559 3.7426", "O 3.3118 -2.8747 -1.8211", "O 0.0000 -0.4371 4.8152", "O 1.2188 -1.6559 2.6700", "O 2.0930 -1.6559 0.3241", "O 0.0000 -3.7489 1.1729", "O 3.3118 0.4371 1.8211", "O -1.2188 -1.6559 2.6700", "O 4.5306 -1.6559 0.3241"], "static_permittivity_in_r2SCAN_xx_yy_zz": [12.6, 12.6, 11.9], "supercells": {"small": {"atoms": 96, "nearest_image_Å": 11.1}, "main": {"atoms": 180, "nearest_image_Å": 13.8, "matrix": [[-3, -2, -2], [2, 0, -1], [0, -1, 2]], "k_point": [0.23, -0.23, -0.25]}, "large": {"atoms": 360, "nearest_image_Å": 16}}}, "notes_on_the_results": {"notes_with_values_in_HSE06_unless_they_name_another_method": ["P_Si–v_Si(+3) has more bonds between the host's anions than at -3, so its further holes may be held by the rearranged host as much as by the defect.", "P_Si–v_Si(+3) has no site that counts as empty, since an atom has moved to within 1 Å of the vacancy's.", "P_Si–v_Si(+2) has more bonds between the host's anions than at -3, so its further holes may be held by the rearranged host as much as by the defect.", "P_Si–v_Si(+1) is metastable: in r²SCAN the same atoms are 0.50 eV lower as another defect, which isn't counted and wasn't itself searched. There: One O lies 0.85 Å from a 4-fold site of Si, with 2 O at 1.39 to 1.50 Å and 1 Zr at 2.85 Å. One P lies on a 4-fold site of Si, with 4 O at 1.53 to 1.55 Å. A 3-fold site of O is empty, 1.56 Å from the O and 3.51 Å from the P. Those two atoms are 4.21 Å apart.", "P_Si–v_Si(+1) has another spin within 0.1 eV, so its spin is undecided.", "P_Si–v_Si(+1) has more bonds between the host's anions than at -3, so its further holes may be held by the rearranged host as much as by the defect.", "In r²SCAN, at some Fermi levels, the atoms of P_Si–v_Si are lower as another defect of charge +1, which isn't counted. There: One O lies 0.85 Å from a 4-fold site of Si, with 2 O at 1.39 to 1.50 Å and 1 Zr at 2.85 Å. One P lies on a 4-fold site of Si, with 4 O at 1.53 to 1.55 Å. A 3-fold site of O is empty, 1.56 Å from the O and 3.51 Å from the P. Those two atoms are 4.21 Å apart.", "P_Si–v_Si(+2) has a state in which atoms of the host have joined or left their sites to take the further holes, which isn't counted. It would lie under the less positive charges for a Fermi level below 2.10 eV. The state that is given lies 0.95 eV above it.", "The search of P_Si–v_Si(+2) was cut short, or few of its relaxations ended as this defect, so a lower state may be missing.", "P_Si–v_Si(+3) has a state in which atoms of the host have joined or left their sites to take the further holes, which isn't counted. It would lie under the less positive charges for a Fermi level below 1.98 eV. The state that is given lies 1.99 eV above it.", "The search of P_Si–v_Si(+3) was cut short, or few of its relaxations ended as this defect, so a lower state may be missing.", "P_Si(-3) has more electrons than such parts usually hold, near the conduction band, so some may be the host's own.", "v_Si(0) is metastable: in r²SCAN the same atoms are 0.11 eV lower as another defect, which isn't counted and wasn't itself searched. There: One O lies 0.87 Å from a 4-fold site of Si, with 2 O at 1.39 to 1.50 Å and 1 Zr at 2.87 Å. A 3-fold site of O is empty, 1.58 Å from the O.", "v_Si(0) has more of the host's atoms off their sites than at -4, so its further carriers may be held by the rearranged host as much as by the defect.", "v_Si(-1) has more of the host's atoms off their sites than at -4, so its further carriers may be held by the rearranged host as much as by the defect.", "In r²SCAN, at some Fermi levels, the atoms of v_Si are lower as another defect of charge +2, which isn't counted. There: One O lies 0.62 Å from a 4-fold site of Si, with 2 O at 1.34 Å and 1 Zr at 2.79 Å. A 3-fold site of O is empty, 1.65 Å from the O. Its largest moments, in μB, are 0.92 on O, 0.41 on O, 0.25 on O and 0.24 on O.", "v_Si(+1) has a state in which atoms of the host have joined or left their sites to take the further holes, which isn't counted. It would lie under the less positive charges for a Fermi level below 2.18 eV.", "v_Si(+2) has a state in which atoms of the host have joined or left their sites to take the further holes, which isn't counted. It would lie under the less positive charges for a Fermi level below 2.14 eV.", "In HSE06 the host traps an electron by itself, 0.09 eV from the band's edge, so a further one that a defect holds no more than 0.05 eV deeper isn't counted."]}, "run_times": ["search of many r²SCAN relaxations, four at a time, in the small cell, 17 runs (95 to 96 atoms): 530 to 4,874 s each on 16 vCPUs (AMD EPYC).", "r²SCAN relaxation, in the main cell, 79 runs: 53 to 788 s each on 8 vCPUs (AMD EPYC, Intel Xeon).", "HSE06 band edges, in the primitive cell (12 atoms): 13 s on 32 vCPUs (AMD EPYC).", "r²SCAN band edges, in the primitive cell, 2 runs (12 atoms): 6 to 14 s each on 32 vCPUs (AMD EPYC).", "HSE06 relaxation, in the main cell, 63 runs: 6 to 52 s each on one H100.", "HSE06 relaxation, in the main cell, which ended unfinished: 43 s on one H100.", "r²SCAN relaxation, in the large cell, 6 runs: 5 to 15 s each on one H100.", "PBE0 relaxation, in the main cell, 7 runs: 6 to 12 s each on one H100.", "PBE0 band edges, in the primitive cell (12 atoms): 22 s on 32 vCPUs (AMD EPYC)."]}